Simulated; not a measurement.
{"formula": "Rh4ZnAl5", "space_group": "P4/mmm", "property": "optical response and colour of a metal", "method": {"name": "r²SCAN", "program": "dft", "known_error": "In our tests on 21 metals, its reflectance near 633 nm missed the measured one by 4 percentage points in the median, but by 19 to 28 in copper, TiN and AuAl₂, and in an earlier test by 38 in VN."}, "notes": ["The spectrum is that of independent particles, without local fields or spin–orbit coupling. The free electrons' damping isn't calculated, but taken as 0.1 eV. The transitions between bands are smeared by 0.1 eV, and their lifetimes, which would smooth peaks and dips, are left out.", "A reflectance is a flat surface's at normal incidence, and the colour is that of its mirror reflection in daylight. They and ε are means over polarisations. The film is free-standing and has that mean ε, and the sunlight is AM1.5G. The sphere is far smaller than the wavelength, and a value for a range is a mean over photon energy.", "The lowest plasmon is taken as the first energy at which ε₁ rises through zero with an ε₂ under 2, or under 5 if that zero is sharp. The strongest peak of energy loss can lie far higher. Over 8 eV ε₁ often grazes zero, so the plasmon can be many eV wide, and another zero could have counted. Its energy hasn't been tested against measurement."], "structure": {"cell": {"a": 2.998, "c": 15.014}, "sites": [["Rh", "2g", 0, 0, 0.2003], ["Rh", "2g", 0, 0, 0.4009], ["Zn", "1a", 0, 0, 0], ["Al", "1d", 0.5, 0.5, 0.5], ["Al", "2h", 0.5, 0.5, 0.1067], ["Al", "2h", 0.5, 0.5, 0.302]], "relaxed_in": "r²SCAN", "starting_structure": "a calculated one from the Alexandria database"}, "values": {"unscreened_plasma_energy_of_free_electrons_eV": 4.37, "least_unscreened_plasma_energy_over_polarisations_eV": 4.31, "polarisation_of_plasmon_and_onset": "none, as they are those of the mean ε", "lowest_plasmon_eV": 19.41, "interband_onset_eV": null, "reflectance_percent": {"450 nm": 50, "550 nm": 52, "633 nm": 57, "650 nm": 57}, "permittivity_at_633_nm": {"ε1": -3.1, "ε2": 19}, "interband_ε2": {"0.5 eV": 63, "0.75 eV": 35, "1 eV": 28, "1.25 eV": 29, "1.5 eV": 24, "2 eV": 18, "3 eV": 12, "5 eV": 6.7}, "plasmonic_quality_−ε1/ε2_at_633_nm": 0.16, "colour_CIELAB": {"L*": 78, "a*": 3, "b*": 3, "C*": 4}, "sunlight_absorbed_by_an_opaque_piece_percent": 41, "daylight_through_a_10_nm_film_percent": 27, "width_of_hyperbolic_range_eV": 0.0, "absorption_of_a_small_sphere_in_water_um2_per_um3": {"400 to 700 nm": 18, "700 to 1350 nm": 5.5}, "mean_interband_ε2_from_800_to_2500_nm": 33}, "ground_state": {"method": "r²SCAN", "program": "dft", "energy_above_hull_meV_per_atom": 51, "magnetic_order": "none"}, "notes_on_the_results": {"notes": ["The free electrons' plasma energy is 4.37 eV (4.3 across c and 4.5 along c). The mean ε₁ first rises through zero at 4.02 eV, but with an ε₂ of 8.2 that is too damped to count as a plasmon. The lowest zero that is sharp, or has little loss, is the plasmon at 19.41 eV.", "Up to 8 eV, the mean ε₂ of the transitions between bands has a local peak of 8.2 at 6.1 eV. It is already over 1 at 0.3 eV, the lowest energy that is looked at, so no onset is given. A clear window, in which it stays under 1 just above the plasmon, is looked for only where the plasmon lies under 5 eV.", "At 633 nm, by axis, ε is −4.7 + 17i across c and 0.29 + 22i along c.", "The absorption of a small sphere of it in water has no strong, clear peak between 0.5 and 5 eV, but rises to 61 μm² per μm³ by 5 eV. The sphere's plasmon needs ε₁ near −3.5 and a small ε₂.", "From 4.35 eV to 5.26 eV, ε₁ is negative for one polarisation and positive for another, and that is the widest of several such stretches. But to count as hyperbolic it has to be larger in size than ε₂ in both, and no such range is 0.05 eV wide. Within that stretch it comes nearest at 5.10 eV, where ε is 1.0 + 6.4i across c and −1.0 + 6.5i along c."]}, "run_times": {"this_property": ["r²SCAN single point with independent-particle optics (10 atoms, 400 k-points, 112 bands, k·p interpolation between the k-points): 1.7 min on 4 vCPUs (Intel Xeon)."]}}